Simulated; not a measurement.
{"material": "NiGe on CdS(10-10)", "family": "semiconductors under one contact", "design": {"semiconductor": "CdS", "face": "(10-10)", "contact": "NiGe"}, "name": "NiGe on CdS(10-10)", "semiconductor": "CdS", "semiconductor_face": "(10-10)", "contact": "NiGe", "contact_structure": "MnP type", "contact_space_group": "Pnma", "spin": "none, so any magnetic order is left out", "terminating_element": null, "segregated_element": null, "method": "Periodic cells of alternating semiconductor and contact, each with two interfaces and its own orientation of the contact, which takes the strain. The learned potential PET-MAD chose each cell's endings and arrangement. Our DFT code then relaxed all but the semiconductor's middle in r²SCAN (PAW, 480 eV). A barrier joins r²SCAN's Fermi level to the bulk's HSE06 band edges through the electrostatic potential in that middle, with spin–orbit coupling in the valence edge. It and the interface energy are means of the cell's two interfaces. The interface energy is against the bulk semiconductor and the strained contact, whose strain energy is the learned potential's, at the chemical potentials given, which are in the middle of any range that is left free, and against the pure element for any added atoms. That with no reservoir has each cell at the potentials that favour it least, of those that the two crystals allow. A relaxation has settled once its forces are under 0.12 eV/Å and the next step promises under 0.03 eV, or once they are under 0.35 eV/Å and two steps have gained under 0.03 eV.", "check_against_measurements": {"summary": "The calculated electron barriers were compared with 84 published values, for cleanly laid metals and a few silicides on 16 semiconductors, and their difference between two semiconductors under one contact was 0.42 eV off (root mean square), or 0.38 eV without two partly finished cases. Diamond, SiC, GaN and ZnO were then set aside, as their barriers had been 0.6 to 1.2 eV off in separate checks of changing the contact, and on the other eleven it was 0.30 eV off, against 0.58 eV for predicting none, with barriers that were 0.16 eV too low on average, and nearly 0.4 eV on ZnS, ZnTe and CdTe. The difference between two contacts on one III–V crystal was worse than predicting none, and so was that between two nitrides or other such compounds on Si or Ge. On Ge, counting a later comparison, six of the seven contacts that were calculated under 0.35 eV measure 0.49 to 0.60. The ordered alloys, InAs, GaSb, AlSb, AlP, BP, BAs, BeTe, CdSe, the polar faces of CdS, compound contacts on any of these but Si and Ge, hole barriers, interface energies and the effect of changing the face are unchecked.", "properties": {"electron barrier": {"bar": "missed, with an error in a change of 0.42 eV, against a bar of 0.40 and 1.50 for predicting no change, once two partly finished cases are counted", "least_change_taken_as_resolved": "0.45 eV"}}, "failed": {"a barrier's change between two contacts on one III–V crystal": "an error in a change of 0.22 eV, against a bar of 0.40 and 0.17 for predicting no change", "a barrier's change between two nitrides or other such compounds on Si or Ge": "an error in a change of 0.36 eV, against a bar of 0.40 and 0.26 for predicting no change"}}, "notes": ["every interface is clean and at 0 K; the search lets the outer 3 to 4 Å of each crystal mix, which for a reactive metal can take up most or all of the contact, as that may be only 11 Å thick", "the search is short and can miss the lowest arrangement, and the barriers have no image lowering or band bending", "the k-mesh is shifted to leave out the zone's centre, so states at a band's very edge aren't sampled; a negative barrier means that the Fermi level lies in the band, and its size is rough", "VASP supplied the band edges' small steps from the k-mesh to the true extrema, and the spin–orbit shift"], "electron_barrier_eV": 0.38, "hole_barrier_eV": 1.79, "hse06_band_gap_eV": 2.16, "interface_energy_J_per_m2": 1.15, "interface_energy_with_no_reservoir_J_per_m2": 1.22, "values_are": "means over the cells", "cells_without_a_result": 0, "barrier_standard_error_eV": 0.07, "barrier_standard_error_is": "from the 0.14 eV by which such a contact's cells usually scatter", "chemical_potentials_against_the_elements_eV": {"Cd": -0.81, "S": -0.81, "Ni": -0.26, "Ge": -0.26}, "cells": [{"contact_face": "(111)", "contact_strains_percent": [5.0, -1.7], "area_angstrom2": 84.8, "formula": "Cd41Ge40Ni42S42", "electron_barrier_eV": 0.27, "hole_barrier_eV": 1.89, "interface_energy_J_per_m2": 1.14, "k_mesh": [4, 4, 1], "largest_force_eV_per_angstrom": 0.055, "relaxation_settled": true, "thickest_mixed_layer_angstrom": 0.0, "contact_atoms": 82, "contact_atoms_over_3.6_angstrom_from_the_semiconductors": 55, "structure_from_the_learned_potential": {"lattice_angstrom": [[4.17, 6.778, 0.0], [-8.341, 6.778, 0.0], [-5.104, -0.997, 37.865]], "species": ["Ni", "Ni", "Ni", "Ni", "Ge", "Ge", "Ni", "Ni", "Ge", "Ni", "Ge", "Ge", "Ni", "Ge", "Ge", "Ge", "Ni", "Ni", "Cd", "S", "Cd", "S", "Cd", "S", "S", "Cd", "S", "Cd", "S", "Cd", "S", "Cd", "S", "Cd", "S", "Cd", "Cd", "S", "Cd", "S", "Cd", "S", "Cd", "S", "Cd", "S", "Cd", "S", "Cd", "S", "Cd", "S", "Cd", "S", "Cd", "S", "Cd", "S", "Cd", "S", "Cd", "S", "Cd", "S", "Cd", "S", "Cd", "S", "Cd", "S", "Cd", "S", "Cd", "S", "Cd", "S", "Cd", "S", "Cd", "S", "Cd", "S", "Cd", "S", "S", "Cd", "S", "Cd", "Cd", "S", "Cd", "Cd", "S", "S", "S", "Cd", "Cd", "S", "Cd", "S", "S", "Ni", "Ni", "Ni", "Ni", "Ge", "Ge", "Ni", "Ge", "Ni", "Ge", "Ge", "Ge", "Ge", "Ni", "Ni", "Ge", "Ni", "Ni", "Ni", "Ni", "Ge", "Ge", "Ni", "Ni", "Ge", "Ge", "Ge", "Ge", "Ni", "Ni", "Ge", "Ge", "Ni", "Ni", "Ni", "Ni", "Ge", "Ge", "Ni", "Ni", "Ge", "Ge", "Ge", "Ge", "Ni", "Ni", "Ge", "Ge", "Ni", "Ni", "Ni", "Ni", "Ge", "Ge", "Ni", "Ni", "Ge", "Ge", "Ge", "Ge", "Ni", "Ni", "Ge", "Ge"], "cartesian_positions_angstrom": [[-2.579, 10.058, -15.268], [-0.504, 3.213, -15.295], [-3.634, 12.885, -15.19], [-1.52, 6.135, -15.132], [-3.706, 5.757, -14.349], [2.492, 5.754, -14.234], [0.531, 7.208, -14.134], [-5.662, 7.274, -14.102], [-2.39, 2.438, -14.067], [1.831, 3.268, -14.017], [-4.304, 9.098, -13.914], [-1.643, 8.214, -13.89], [-0.33, 10.269, -13.748], [0.392, 1.391, -13.795], [-2.136, 11.834, -13.728], [0.014, 4.863, -13.739], [-4.262, 11.277, -13.126], [2.565, 7.548, -12.66], [-4.216, 6.89, -11.711], [-4.287, 4.155, -11.541], [0.022, 7.097, -11.506], [-0.074, 4.438, -11.409], [-8.008, 6.596, -11.244], [-4.165, 10.89, -10.989], [2.227, 7.719, -10.34], [-2.193, 3.504, -10.304], [-2.129, 7.519, -10.276], [1.909, 3.362, -10.212], [-6.095, 7.628, -10.106], [-1.968, 10.037, -10.064], [-2.108, 4.194, -7.863], [2.101, 6.767, -7.874], [2.029, 4.227, -7.819], [-2.089, 6.746, -7.833], [-2.063, 10.983, -7.73], [-6.218, 6.749, -7.712], [-4.141, 3.349, -6.578], [0.019, 7.576, -6.665], [-4.212, 10.186, -6.617], [-4.128, 7.631, -6.599], [-0.039, 3.39, -6.603], [-0.012, 0.826, -6.639], [0.0, 6.781, -4.214], [0.0, 4.226, -4.214], [-4.17, 6.781, -4.214], [-4.17, 4.226, -4.214], [0.0, 0.003, -4.214], [-4.17, 11.004, -4.214], [-2.085, 3.392, -3.01], [2.085, 7.615, -3.01], [-2.085, 10.169, -3.01], [-2.085, 7.615, -3.01], [2.085, 3.392, -3.01], [-6.256, 7.615, -3.01], [2.085, 6.781, -0.602], [2.085, 4.226, -0.602], [-2.085, 6.781, -0.602], [-2.085, 4.226, -0.602], [-6.256, 6.781, -0.602], [-2.085, 11.004, -0.602], [0.0, 3.392, 0.602], [0.0, 0.837, 0.602], [-4.17, 3.392, 0.602], [0.0, 7.615, 0.602], [-4.17, 10.169, 0.602], [-4.17, 7.615, 0.602], [0.0, 0.003, 3.01], [-4.17, 11.004, 3.01], [0.0, 6.781, 3.01], [0.0, 4.226, 3.01], [-4.17, 6.781, 3.01], [-4.17, 4.226, 3.01], [2.085, 3.392, 4.214], [-6.256, 7.615, 4.214], [-2.085, 3.392, 4.214], [2.085, 7.615, 4.214], [-2.085, 10.169, 4.214], [-2.085, 7.615, 4.214], [-6.284, 6.812, 6.618], [-2.104, 11.039, 6.59], [2.158, 6.734, 6.592], [2.148, 4.175, 6.677], [-2.125, 6.731, 6.567], [-2.115, 4.183, 6.673], [0.006, 7.648, 7.59], [0.016, 3.301, 7.714], [-4.172, 7.618, 7.777], [-4.262, 3.408, 7.852], [-4.076, 10.177, 7.932], [0.0, 0.778, 7.948], [-0.134, 6.856, 9.932], [-4.119, 6.616, 10.092], [0.018, 4.31, 10.147], [-3.777, 10.995, 10.343], [-4.498, 4.134, 10.317], [-4.173, 13.512, 10.384], [-2.266, 3.422, 11.025], [-2.115, 7.87, 11.108], [-6.005, 10.372, 11.23], [1.861, 7.649, 11.24], [-6.042, 7.74, 11.364], [-2.069, 10.168, 11.936], [-0.036, 4.033, 12.405], [-1.282, 6.672, 12.775], [-7.326, 6.909, 12.964], [3.017, 6.31, 13.367], [-3.432, 6.261, 13.477], [1.205, 7.893, 13.501], [-3.81, 9.846, 13.535], [-5.142, 7.924, 13.52], [-1.053, 8.795, 13.667], [-5.988, 5.155, 13.661], [0.898, 2.307, 13.728], [-1.722, 3.116, 13.739], [2.316, 4.123, 13.846], [-3.967, 3.96, 13.84], [0.395, 5.637, 14.013], [-1.853, 5.205, 14.885], [-3.874, 11.928, 14.861], [-2.896, 8.004, 15.004], [-0.77, 1.234, 15.038], [-5.162, 7.6, 15.854], [1.131, 7.644, 15.871], [1.352, 2.405, 16.083], [-0.773, 9.177, 16.078], [2.602, 4.384, 16.185], [-3.668, 4.344, 16.168], [-0.91, 3.335, 16.295], [-3.018, 10.085, 16.229], [0.345, 5.325, 16.38], [-5.889, 5.268, 16.284], [-1.508, 6.888, 16.559], [-7.742, 6.841, 16.555], [-3.76, 6.439, 17.337], [2.502, 6.462, 17.39], [-4.844, 9.316, 17.583], [-2.76, 2.54, 17.621], [1.277, 2.135, 18.467], [-0.819, 8.911, 18.463], [-0.586, 3.669, 18.636], [-2.686, 10.449, 18.62], [0.659, 5.644, 18.731], [-5.618, 5.671, 18.664], [-2.85, 4.629, 18.825], [-4.944, 11.396, 18.815], [-1.613, 6.61, 18.94], [-7.859, 6.607, 18.946], [-3.472, 8.138, 19.054], [-1.377, 1.366, 19.123], [-5.684, 7.741, 19.943], [0.567, 7.708, 19.924], [1.565, 3.831, 20.2], [-4.718, 3.865, 20.138], [-0.694, 3.406, 21.013], [-2.752, 10.194, 21.018], [-2.564, 4.97, 21.187], [-4.587, 11.764, 21.139], [-1.265, 6.936, 21.317], [-7.531, 6.986, 21.314], [-4.798, 5.928, 21.372], [1.48, 5.901, 21.409], [-3.513, 7.874, 21.417], [-1.478, 1.12, 21.53], [-5.401, 9.422, 21.728], [-3.348, 2.653, 21.578]]}, "structure_relaxed_in_r2scan": {"lattice_angstrom": [[4.17, 6.778, 0.0], [-8.341, 6.778, 0.0], [-5.081, -0.965, 37.867]], "species": ["Ni", "Ni", "Ni", "Ni", "Ge", "Ge", "Ni", "Ni", "Ge", "Ni", "Ge", "Ge", "Ni", "Ge", "Ge", "Ge", "Ni", "Ni", "Cd", "S", "Cd", "S", "Cd", "S", "S", "Cd", "S", "Cd", "S", "Cd", "S", "Cd", "S", "Cd", "S", "Cd", "Cd", "S", "Cd", "S", "Cd", "S", "Cd", "S", "Cd", "S", "Cd", "S", "Cd", "S", "Cd", "S", "Cd", "S", "Cd", "S", "Cd", "S", "Cd", "S", "Cd", "S", "Cd", "S", "Cd", "S", "Cd", "S", "Cd", "S", "Cd", "S", "Cd", "S", "Cd", "S", "Cd", "S", "Cd", "S", "Cd", "S", "Cd", "S", "S", "Cd", "S", "Cd", "Cd", "S", "Cd", "Cd", "S", "S", "S", "Cd", "Cd", "S", "Cd", "S", "S", "Ni", "Ni", "Ni", "Ni", "Ge", "Ge", "Ni", "Ge", "Ni", "Ge", "Ge", "Ge", "Ge", "Ni", "Ni", "Ge", "Ni", "Ni", "Ni", "Ni", "Ge", "Ge", "Ni", "Ni", "Ge", "Ge", "Ge", "Ge", "Ni", "Ni", "Ge", "Ge", "Ni", "Ni", "Ni", "Ni", "Ge", "Ge", "Ni", "Ni", "Ge", "Ge", "Ge", "Ge", "Ni", "Ni", "Ge", "Ge", "Ni", "Ni", "Ni", "Ni", "Ge", "Ge", "Ni", "Ni", "Ge", "Ge", "Ge", "Ge", "Ni", "Ni", "Ge", "Ge"], "cartesian_positions_angstrom": [[-2.589, 10.1, -15.264], [-0.494, 3.202, -15.314], [-3.629, 12.854, -15.2], [-1.544, 6.134, -15.116], [-3.68, 5.67, -14.333], [2.494, 5.768, -14.218], [0.53, 7.234, -14.133], [-5.654, 7.277, -14.136], [-2.36, 2.448, -14.069], [1.824, 3.26, -14.019], [-4.304, 9.107, -13.912], [-1.666, 8.215, -13.909], [-0.344, 10.218, -13.748], [0.407, 1.376, -13.773], [-2.108, 11.858, -13.69], [0.003, 4.873, -13.748], [-4.236, 11.289, -13.134], [2.579, 7.564, -12.637], [-4.241, 6.915, -11.746], [-4.296, 4.155, -11.523], [0.041, 7.144, -11.53], [-0.069, 4.471, -11.404], [-7.999, 6.616, -11.248], [-4.178, 10.909, -10.994], [2.235, 7.719, -10.303], [-2.176, 3.497, -10.33], [-2.135, 7.525, -10.289], [1.899, 3.363, -10.226], [-6.088, 7.637, -10.076], [-1.99, 10.048, -10.073], [-2.108, 4.194, -7.861], [2.099, 6.764, -7.882], [2.029, 4.226, -7.807], [-2.087, 6.744, -7.86], [-2.069, 10.981, -7.716], [-6.219, 6.743, -7.713], [-4.142, 3.344, -6.591], [0.011, 7.576, -6.656], [-4.214, 10.172, -6.626], [-4.123, 7.623, -6.596], [-0.04, 3.384, -6.614], [-0.014, 0.827, -6.624], [0.0, 6.781, -4.214], [0.0, 4.226, -4.214], [-4.17, 6.781, -4.214], [-4.17, 4.226, -4.214], [0.0, 0.003, -4.214], [-4.17, 11.004, -4.214], [-2.085, 3.392, -3.01], [2.085, 7.615, -3.01], [-2.085, 10.169, -3.01], [-2.085, 7.615, -3.01], [2.085, 3.392, -3.01], [-6.256, 7.615, -3.01], [2.085, 6.781, -0.602], [2.085, 4.226, -0.602], [-2.085, 6.781, -0.602], [-2.085, 4.226, -0.602], [-6.256, 6.781, -0.602], [-2.085, 11.004, -0.602], [0.0, 3.392, 0.602], [0.0, 0.837, 0.602], [-4.17, 3.392, 0.602], [0.0, 7.615, 0.602], [-4.17, 10.169, 0.602], [-4.17, 7.615, 0.602], [0.0, 0.003, 3.01], [-4.17, 11.004, 3.01], [0.0, 6.781, 3.01], [0.0, 4.226, 3.01], [-4.17, 6.781, 3.01], [-4.17, 4.226, 3.01], [2.085, 3.392, 4.214], [-6.256, 7.615, 4.214], [-2.085, 3.392, 4.214], [2.085, 7.615, 4.214], [-2.085, 10.169, 4.214], [-2.085, 7.615, 4.214], [-6.288, 6.791, 6.624], [-2.11, 11.026, 6.584], [2.154, 6.722, 6.606], [2.146, 4.169, 6.659], [-2.119, 6.723, 6.58], [-2.116, 4.178, 6.657], [0.009, 7.639, 7.588], [0.015, 3.285, 7.725], [-4.18, 7.599, 7.768], [-4.264, 3.394, 7.858], [-4.083, 10.151, 7.935], [0.003, 0.761, 7.943], [-0.116, 6.831, 9.957], [-4.128, 6.634, 10.121], [0.047, 4.295, 10.11], [-3.771, 10.962, 10.327], [-4.51, 4.142, 10.296], [-4.16, 13.492, 10.412], [-2.264, 3.456, 11.02], [-2.099, 7.871, 11.069], [-6.007, 10.401, 11.273], [1.884, 7.663, 11.219], [-6.059, 7.742, 11.398], [-2.058, 10.154, 11.912], [-0.073, 4.026, 12.38], [-1.356, 6.675, 12.788], [-7.355, 6.913, 12.998], [2.974, 6.304, 13.353], [-3.477, 6.227, 13.495], [1.182, 7.892, 13.493], [-3.809, 9.856, 13.526], [-5.156, 7.946, 13.526], [-1.074, 8.792, 13.666], [-6.0, 5.138, 13.63], [0.866, 2.323, 13.709], [-1.752, 3.114, 13.729], [2.298, 4.128, 13.87], [-4.0, 3.939, 13.924], [0.361, 5.645, 13.998], [-1.858, 5.214, 14.909], [-3.891, 11.936, 14.849], [-2.904, 7.984, 15.01], [-0.768, 1.21, 15.03], [-5.168, 7.602, 15.844], [1.135, 7.652, 15.859], [1.379, 2.411, 16.048], [-0.768, 9.198, 16.08], [2.63, 4.396, 16.2], [-3.63, 4.344, 16.218], [-0.918, 3.317, 16.287], [-3.034, 10.076, 16.245], [0.345, 5.304, 16.375], [-5.878, 5.231, 16.233], [-1.489, 6.897, 16.574], [-7.718, 6.831, 16.557], [-3.764, 6.457, 17.318], [2.505, 6.475, 17.388], [-4.842, 9.304, 17.61], [-2.759, 2.522, 17.642], [1.261, 2.156, 18.443], [-0.842, 8.933, 18.461], [-0.592, 3.687, 18.625], [-2.694, 10.472, 18.638], [0.676, 5.654, 18.726], [-5.602, 5.682, 18.648], [-2.875, 4.629, 18.838], [-4.963, 11.396, 18.829], [-1.612, 6.597, 18.951], [-7.863, 6.607, 18.954], [-3.456, 8.132, 19.079], [-1.356, 1.372, 19.14], [-5.683, 7.772, 19.911], [0.577, 7.736, 19.886], [1.566, 3.834, 20.215], [-4.714, 3.872, 20.16], [-0.72, 3.417, 21.004], [-2.748, 10.208, 21.027], [-2.568, 5.013, 21.213], [-4.556, 11.8, 21.153], [-1.23, 6.961, 21.325], [-7.507, 7.033, 21.315], [-4.837, 5.941, 21.374], [1.47, 5.913, 21.39], [-3.523, 7.865, 21.446], [-1.468, 1.109, 21.549], [-5.394, 9.421, 21.732], [-3.338, 2.654, 21.582]]}}, {"contact_face": "(101)", "contact_strains_percent": [6.0, -1.8], "area_angstrom2": 56.5, "formula": "Cd28Ge32Ni32S28", "electron_barrier_eV": 0.58, "hole_barrier_eV": 1.59, "interface_energy_J_per_m2": 0.94, "k_mesh": [4, 4, 1], "largest_force_eV_per_angstrom": 0.048, "relaxation_settled": true, "thickest_mixed_layer_angstrom": 0.0, "contact_atoms": 64, "contact_atoms_over_3.6_angstrom_from_the_semiconductors": 46, "structure_from_the_learned_potential": {"lattice_angstrom": [[0.0, 6.778, 0.0], [-8.341, 0.0, 0.0], [-2.537, 1.694, 41.147]], "species": ["Ni", "Ni", "Ge", "Ni", "Ni", "Ge", "Ge", "Ge", "Ge", "Ge", "Ni", "Ge", "Ge", "Ni", "Ni", "Ni", "S", "Cd", "S", "Cd", "Cd", "Cd", "S", "S", "S", "S", "Cd", "Cd", "Cd", "S", "Cd", "S", "Cd", "S", "Cd", "S", "Cd", "S", "Cd", "S", "Cd", "S", "Cd", "S", "Cd", "S", "Cd", "S", "Cd", "S", "Cd", "S", "Cd", "S", "Cd", "S", "Cd", "S", "Cd", "S", "Cd", "Cd", "S", "S", "S", "S", "Cd", "Cd", "Cd", "S", "Cd", "S", "Ni", "Ni", "Ni", "Ge", "Ge", "Ni", "Ge", "Ge", "Ge", "Ge", "Ge", "Ni", "Ni", "Ge", "Ni", "Ni", "Ni", "Ni", "Ni", "Ni", "Ge", "Ge", "Ge", "Ge", "Ge", "Ge", "Ge", "Ge", "Ni", "Ni", "Ni", "Ni", "Ni", "Ni", "Ni", "Ni", "Ge", "Ge", "Ge", "Ge", "Ge", "Ge", "Ge", "Ge", "Ni", "Ni", "Ni", "Ni"], "cartesian_positions_angstrom": [[-1.338, 0.608, -15.862], [-1.253, 3.948, -15.839], [-7.21, 0.582, -15.894], [-5.402, 5.693, -15.884], [-5.399, 2.243, -15.875], [-7.168, 3.965, -15.72], [-3.72, 3.962, -15.262], [-3.792, 0.577, -14.998], [-1.649, 5.686, -14.072], [-1.673, 2.273, -14.029], [-8.273, 0.63, -13.807], [-6.536, 5.75, -13.691], [-6.524, 2.21, -13.67], [-8.25, 3.941, -13.58], [-4.135, 2.446, -13.545], [-4.137, 5.475, -13.552], [-4.14, 3.955, -11.84], [-4.237, 0.466, -11.66], [-0.004, 4.236, -11.37], [-0.023, 0.069, -11.272], [-6.194, 3.45, -10.271], [-2.121, 3.401, -10.285], [-2.176, 0.844, -10.19], [-6.238, 0.887, -10.131], [-2.096, 4.231, -7.874], [-6.237, 4.242, -7.85], [-2.108, 6.785, -7.789], [-6.243, 6.794, -7.752], [-8.342, 3.414, -6.643], [-8.356, 0.85, -6.612], [-4.162, 3.416, -6.623], [-4.166, 0.861, -6.584], [-4.17, 0.003, -4.214], [-4.17, 4.226, -4.214], [-8.341, 0.003, -4.214], [-8.341, 4.226, -4.214], [-6.256, 3.392, -3.01], [-6.256, 0.837, -3.01], [-2.085, 3.392, -3.01], [-2.085, 0.837, -3.01], [-2.085, 0.003, -0.602], [-2.085, 4.226, -0.602], [-6.256, 0.003, -0.602], [-6.256, 4.226, -0.602], [-4.17, 3.392, 0.602], [-4.17, 0.837, 0.602], [-8.341, 3.392, 0.602], [-8.341, 0.837, 0.602], [-8.341, 0.003, 3.01], [-8.341, 4.226, 3.01], [-4.17, 0.003, 3.01], [-4.17, 4.226, 3.01], [-2.085, 3.392, 4.214], [-2.085, 0.837, 4.214], [-6.256, 3.392, 4.214], [-6.256, 0.837, 4.214], [-6.244, 0.025, 6.62], [-6.233, 4.247, 6.586], [-2.063, 0.022, 6.641], [-2.042, 4.235, 6.614], [-4.155, 3.403, 7.752], [-8.29, 3.391, 7.788], [-4.168, 0.851, 7.848], [-8.309, 0.838, 7.873], [-4.144, 4.271, 10.133], [-8.208, 4.227, 10.19], [-4.195, 0.057, 10.265], [-8.266, 6.785, 10.282], [-2.018, 3.45, 11.27], [-2.044, 0.84, 11.365], [-6.146, 3.86, 11.66], [-6.245, 0.557, 11.84], [-6.248, 5.832, 13.548], [-6.246, 2.084, 13.545], [-2.142, 0.546, 13.576], [-3.863, 5.596, 13.672], [-3.85, 2.36, 13.686], [-2.114, 4.015, 13.805], [-0.377, 5.662, 14.051], [-0.397, 2.299, 14.056], [-6.588, 3.962, 14.995], [-6.664, 0.575, 15.26], [-3.216, 0.573, 15.717], [-4.984, 5.632, 15.882], [-4.979, 2.302, 15.878], [-3.174, 3.972, 15.895], [-0.791, 0.59, 15.836], [-0.707, 3.969, 15.863], [-2.716, 5.736, 17.455], [-2.708, 2.2, 17.442], [-6.849, 3.968, 17.387], [-6.874, 0.578, 17.522], [-0.293, 5.667, 17.474], [-0.294, 2.273, 17.488], [-5.212, 5.662, 18.179], [-5.206, 2.274, 18.17], [-3.027, 3.962, 19.066], [-3.03, 0.584, 19.141], [-7.906, 3.961, 19.64], [-7.945, 0.584, 19.7], [-1.331, 5.636, 19.713], [-1.343, 2.299, 19.745], [-5.528, 3.958, 19.81], [-5.538, 0.592, 19.836], [-7.369, 5.649, 21.31], [-7.379, 2.286, 21.335], [-3.223, 3.944, 21.395], [-3.236, 0.605, 21.436], [-4.962, 5.658, 21.446], [-5.001, 2.279, 21.504], [-1.536, 5.658, 22.007], [-1.538, 2.278, 22.075], [-7.701, 3.967, 22.98], [-7.699, 0.579, 22.966], [-4.278, 3.972, 23.644], [-4.271, 0.579, 23.684], [-6.033, 5.668, 23.624], [-6.062, 2.269, 23.756], [-1.86, 4.039, 23.695], [-1.85, 0.51, 23.692]]}, "structure_relaxed_in_r2scan": {"lattice_angstrom": [[0.0, 6.778, 0.0], [-8.341, 0.0, 0.0], [-2.348, 1.706, 41.167]], "species": ["Ni", "Ni", "Ge", "Ni", "Ni", "Ge", "Ge", "Ge", "Ge", "Ge", "Ni", "Ge", "Ge", "Ni", "Ni", "Ni", "S", "Cd", "S", "Cd", "Cd", "Cd", "S", "S", "S", "S", "Cd", "Cd", "Cd", "S", "Cd", "S", "Cd", "S", "Cd", "S", "Cd", "S", "Cd", "S", "Cd", "S", "Cd", "S", "Cd", "S", "Cd", "S", "Cd", "S", "Cd", "S", "Cd", "S", "Cd", "S", "Cd", "S", "Cd", "S", "Cd", "Cd", "S", "S", "S", "S", "Cd", "Cd", "Cd", "S", "Cd", "S", "Ni", "Ni", "Ni", "Ge", "Ge", "Ni", "Ge", "Ge", "Ge", "Ge", "Ge", "Ni", "Ni", "Ge", "Ni", "Ni", "Ni", "Ni", "Ni", "Ni", "Ge", "Ge", "Ge", "Ge", "Ge", "Ge", "Ge", "Ge", "Ni", "Ni", "Ni", "Ni", "Ni", "Ni", "Ni", "Ni", "Ge", "Ge", "Ge", "Ge", "Ge", "Ge", "Ge", "Ge", "Ni", "Ni", "Ni", "Ni"], "cartesian_positions_angstrom": [[-1.289, 0.542, -15.92], [-1.25, 4.02, -15.844], [-7.19, 0.565, -15.887], [-5.406, 5.682, -15.915], [-5.386, 2.23, -15.929], [-7.17, 3.959, -15.75], [-3.712, 3.964, -15.258], [-3.751, 0.551, -15.006], [-1.579, 5.7, -14.018], [-1.652, 2.248, -14.1], [-8.251, 0.656, -13.816], [-6.552, 5.715, -13.699], [-6.475, 2.194, -13.717], [-8.187, 3.849, -13.592], [-4.126, 2.417, -13.583], [-4.142, 5.472, -13.556], [-4.155, 3.93, -11.874], [-4.23, 0.509, -11.697], [0.001, 4.241, -11.358], [-0.075, 0.079, -11.287], [-6.21, 3.44, -10.256], [-2.122, 3.407, -10.298], [-2.204, 0.856, -10.156], [-6.253, 0.878, -10.144], [-2.102, 4.232, -7.869], [-6.233, 4.248, -7.838], [-2.114, 6.78, -7.774], [-6.249, 6.8, -7.769], [-8.344, 3.413, -6.646], [-8.357, 0.853, -6.611], [-4.16, 3.411, -6.619], [-4.177, 0.864, -6.582], [-4.17, 0.003, -4.214], [-4.17, 4.226, -4.214], [-8.341, 0.003, -4.214], [-8.341, 4.226, -4.214], [-6.256, 3.392, -3.01], [-6.256, 0.837, -3.01], [-2.085, 3.392, -3.01], [-2.085, 0.837, -3.01], [-2.085, 0.003, -0.602], [-2.085, 4.226, -0.602], [-6.256, 0.003, -0.602], [-6.256, 4.226, -0.602], [-4.17, 3.392, 0.602], [-4.17, 0.837, 0.602], [-8.341, 3.392, 0.602], [-8.341, 0.837, 0.602], [-8.341, 0.003, 3.01], [-8.341, 4.226, 3.01], [-4.17, 0.003, 3.01], [-4.17, 4.226, 3.01], [-2.085, 3.392, 4.214], [-2.085, 0.837, 4.214], [-6.256, 3.392, 4.214], [-6.256, 0.837, 4.214], [-6.258, 0.023, 6.617], [-6.238, 4.254, 6.579], [-2.073, 0.025, 6.644], [-2.06, 4.244, 6.608], [-4.166, 3.412, 7.765], [-8.302, 3.392, 7.766], [-4.185, 0.861, 7.832], [-8.316, 0.845, 7.863], [-4.158, 4.272, 10.137], [-8.209, 4.25, 10.144], [-4.218, 0.055, 10.248], [-8.309, 6.798, 10.291], [-1.993, 3.476, 11.281], [-2.092, 0.86, 11.347], [-6.183, 3.896, 11.682], [-6.28, 0.546, 11.861], [-6.342, 5.805, 13.567], [-6.313, 2.091, 13.545], [-2.277, 0.472, 13.579], [-3.989, 5.588, 13.698], [-3.912, 2.329, 13.69], [-2.216, 4.045, 13.805], [-0.474, 5.643, 14.088], [-0.544, 2.322, 14.001], [-6.711, 3.944, 14.993], [-6.764, 0.579, 15.235], [-3.299, 0.564, 15.739], [-5.087, 5.627, 15.917], [-5.056, 2.289, 15.905], [-3.29, 3.97, 15.872], [-0.884, 0.635, 15.829], [-0.845, 3.939, 15.911], [-2.7, 5.694, 17.437], [-2.695, 2.242, 17.42], [-6.846, 3.979, 17.382], [-6.84, 0.573, 17.503], [-0.289, 5.677, 17.453], [-0.274, 2.269, 17.492], [-5.2, 5.654, 18.211], [-5.2, 2.277, 18.192], [-2.999, 3.964, 19.06], [-3.008, 0.583, 19.082], [-7.902, 3.966, 19.653], [-7.922, 0.584, 19.687], [-1.311, 5.653, 19.767], [-1.33, 2.28, 19.776], [-5.522, 3.952, 19.838], [-5.517, 0.592, 19.854], [-7.293, 5.664, 21.3], [-7.291, 2.276, 21.314], [-3.142, 3.955, 21.377], [-3.159, 0.595, 21.377], [-4.889, 5.657, 21.455], [-4.913, 2.282, 21.507], [-1.468, 5.667, 22.059], [-1.47, 2.275, 22.093], [-7.618, 3.964, 22.944], [-7.606, 0.588, 22.962], [-4.169, 3.985, 23.697], [-4.198, 0.582, 23.655], [-5.965, 5.65, 23.643], [-5.966, 2.3, 23.767], [-1.761, 4.009, 23.72], [-1.774, 0.548, 23.72]]}}, {"contact_face": "(100)", "contact_strains_percent": [5.8, 0.1], "area_angstrom2": 84.8, "formula": "Cd42Ge48Ni54S42", "electron_barrier_eV": 0.34, "hole_barrier_eV": 1.82, "interface_energy_J_per_m2": 1.2, "k_mesh": [4, 2, 1], "largest_force_eV_per_angstrom": 0.058, "relaxation_settled": true, "thickest_mixed_layer_angstrom": 0.0, "contact_atoms": 102, "contact_atoms_over_3.6_angstrom_from_the_semiconductors": 73, "structure_from_the_learned_potential": {"lattice_angstrom": [[0.0, 6.778, 0.0], [-12.511, 0.0, 0.0], [-4.782, -1.885, 41.53]], "species": ["Ni", "Ni", "Ni", "Ni", "Ni", "Ni", "Ni", "Ni", "Ge", "Ge", "Ge", "Ni", "Ge", "Ge", "Ge", "Ge", "Ge", "Ni", "Ni", "Ni", "Ni", "Ni", "Ni", "Ni", "Cd", "S", "Cd", "S", "Cd", "S", "S", "Cd", "S", "S", "Cd", "Cd", "S", "Cd", "Cd", "S", "Cd", "S", "Cd", "S", "Cd", "S", "Cd", "S", "Cd", "S", "Cd", "S", "Cd", "S", "Cd", "S", "Cd", "S", "Cd", "S", "Cd", "S", "Cd", "S", "Cd", "S", "Cd", "S", "Cd", "S", "Cd", "S", "Cd", "S", "Cd", "S", "Cd", "S", "Cd", "S", "Cd", "S", "Cd", "S", "Cd", "S", "Cd", "S", "Cd", "S", "S", "S", "Cd", "Cd", "Cd", "S", "Cd", "Cd", "S", "S", "Cd", "S", "S", "Cd", "S", "S", "Cd", "Cd", "Ni", "Ni", "Ni", "Ni", "Ni", "Ge", "Ge", "Ge", "Ge", "Ge", "Ni", "Ge", "Ge", "Ge", "Ni", "Ni", "Ni", "Ni", "Ni", "Ni", "Ni", "Ni", "Ge", "Ge", "Ge", "Ge", "Ge", "Ge", "Ge", "Ge", "Ni", "Ni", "Ni", "Ni", "Ni", "Ni", "Ni", "Ni", "Ge", "Ge", "Ge", "Ge", "Ge", "Ge", "Ge", "Ge", "Ni", "Ni", "Ni", "Ni", "Ni", "Ni", "Ni", "Ni", "Ge", "Ge", "Ge", "Ge", "Ge", "Ge", "Ge", "Ge", "Ni", "Ni", "Ni", "Ni", "Ni", "Ni", "Ni", "Ni", "Ge", "Ge", "Ge", "Ge", "Ge", "Ge", "Ge", "Ge"], "cartesian_positions_angstrom": [[-11.574, 5.949, -15.875], [-2.23, 4.132, -15.88], [-8.893, 0.674, -15.789], [-5.124, 2.406, -15.66], [-11.377, 1.953, -15.824], [-8.434, 3.739, -15.635], [-1.869, 0.34, -15.755], [-5.015, 5.397, -15.627], [-0.003, 3.911, -15.118], [-2.816, 2.182, -14.574], [-9.696, 5.615, -14.432], [-7.36, 6.023, -14.319], [-6.386, 3.91, -14.217], [-0.064, 0.563, -14.225], [-5.434, 0.549, -14.029], [-2.778, 5.661, -14.191], [-9.667, 2.154, -14.098], [-7.346, 1.811, -14.228], [-11.79, 5.256, -13.383], [-1.56, 3.818, -13.391], [-11.816, 2.597, -13.32], [-4.648, 2.645, -13.226], [-8.55, 3.987, -13.209], [-4.761, 5.274, -13.151], [-8.08, 0.289, -11.883], [-12.52, 3.993, -11.737], [-4.076, 0.485, -11.532], [-4.358, 3.94, -11.452], [-12.29, 0.429, -11.545], [-8.367, 4.496, -11.124], [-10.177, 0.833, -10.284], [-2.164, 3.362, -10.262], [-1.941, 0.801, -10.254], [-6.216, 0.826, -10.169], [-10.34, 3.328, -10.165], [-6.423, 3.334, -10.042], [-2.083, 4.204, -7.898], [-10.375, 0.002, -7.869], [-6.258, -0.007, -7.786], [-10.494, 4.227, -7.815], [-2.055, -0.01, -7.811], [-6.26, 4.227, -7.7], [-8.398, 3.396, -6.604], [-8.342, 0.843, -6.611], [-4.144, 3.373, -6.603], [-4.135, 0.821, -6.63], [-12.55, 3.363, -6.598], [-12.473, 0.812, -6.644], [-4.17, 0.003, -4.214], [-4.17, 4.226, -4.214], [-12.511, 0.003, -4.214], [-12.511, 4.226, -4.214], [-8.341, 0.003, -4.214], [-8.341, 4.226, -4.214], [-6.256, 3.392, -3.01], [-6.256, 0.837, -3.01], [-2.085, 3.392, -3.01], [-2.085, 0.837, -3.01], [-10.426, 3.392, -3.01], [-10.426, 0.837, -3.01], [-2.085, 0.003, -0.602], [-2.085, 4.226, -0.602], [-10.426, 0.003, -0.602], [-10.426, 4.226, -0.602], [-6.256, 0.003, -0.602], [-6.256, 4.226, -0.602], [-4.17, 3.392, 0.602], [-4.17, 0.837, 0.602], [-12.511, 3.392, 0.602], [-12.511, 0.837, 0.602], [-8.341, 3.392, 0.602], [-8.341, 0.837, 0.602], [-12.511, 0.003, 3.01], [-12.511, 4.226, 3.01], [-8.341, 0.003, 3.01], [-8.341, 4.226, 3.01], [-4.17, 0.003, 3.01], [-4.17, 4.226, 3.01], [-2.085, 3.392, 4.214], [-2.085, 0.837, 4.214], [-10.426, 3.392, 4.214], [-10.426, 0.837, 4.214], [-6.256, 3.392, 4.214], [-6.256, 0.837, 4.214], [-10.43, 0.017, 6.598], [-10.444, 4.248, 6.589], [-6.201, -0.046, 6.594], [-6.195, 4.174, 6.678], [-2.123, -0.018, 6.603], [-2.151, 4.199, 6.655], [-8.302, 0.847, 7.707], [-0.026, 0.864, 7.724], [-8.368, 3.385, 7.742], [-12.52, 3.405, 7.774], [-4.151, 3.306, 7.945], [-4.173, 0.758, 7.93], [-8.489, 0.04, 10.072], [-12.469, 0.062, 10.119], [-8.582, 4.272, 10.127], [-12.452, 4.316, 10.141], [-4.066, 6.682, 10.328], [-4.123, 4.098, 10.522], [-10.447, 1.204, 11.146], [-6.548, 3.721, 11.363], [-6.344, 0.44, 11.442], [-1.988, 0.833, 11.398], [-1.729, 3.395, 11.596], [-10.53, 3.845, 11.844], [-4.023, 3.662, 12.862], [-9.919, 0.309, 13.033], [-6.814, 5.918, 13.167], [-6.645, 1.727, 13.166], [-1.745, 0.487, 13.55], [-2.683, 5.223, 13.931], [-6.013, 3.806, 14.017], [-12.003, 0.392, 14.036], [-8.772, 2.027, 14.061], [-0.263, 3.637, 14.061], [-11.028, 5.078, 14.187], [-8.766, 5.388, 14.298], [-3.092, 2.114, 14.429], [-5.716, 0.359, 14.787], [-4.06, 4.01, 15.494], [-0.843, 5.695, 15.437], [-3.53, 0.057, 15.554], [-10.031, 0.514, 15.504], [-0.731, 1.785, 15.478], [-6.957, 2.306, 15.635], [-9.642, 3.479, 15.604], [-6.798, 5.198, 15.687], [-11.12, 5.329, 16.511], [-7.982, 0.337, 16.658], [-1.748, 3.75, 16.479], [-4.818, 2.061, 16.703], [-7.965, 3.734, 17.21], [-4.815, 5.465, 17.138], [-11.169, 2.052, 16.846], [-1.677, 0.323, 17.119], [-10.008, 0.098, 18.022], [-6.788, 1.813, 18.131], [-0.488, 5.162, 18.035], [-3.564, 3.529, 18.085], [-10.226, 3.9, 18.125], [-6.969, 5.651, 18.201], [-0.733, 2.31, 18.074], [-3.813, 0.577, 18.177], [-12.106, 0.359, 19.084], [-9.0, 2.0, 19.12], [-2.621, 5.442, 19.159], [-5.767, 3.73, 19.22], [-9.013, 5.414, 19.584], [-5.779, 0.34, 19.66], [-12.092, 3.728, 19.656], [-2.599, 2.055, 19.646], [-10.209, 0.574, 20.633], [-7.069, 2.242, 20.623], [-0.719, 5.668, 20.649], [-3.775, 3.946, 20.621], [-9.939, 3.47, 20.699], [-6.882, 5.222, 20.694], [-0.448, 1.786, 20.722], [-3.585, 0.147, 20.692], [-11.078, 5.404, 21.702], [-8.072, 0.336, 21.703], [-1.636, 3.718, 21.772], [-4.879, 2.046, 21.645], [-8.047, 3.721, 22.172], [-4.885, 5.44, 22.08], [-11.059, 2.002, 22.263], [-1.644, 0.367, 22.222], [-9.967, 0.061, 23.291], [-6.844, 1.832, 23.128], [-0.419, 5.232, 23.231], [-3.702, 3.504, 23.109], [-10.191, 3.96, 23.332], [-7.066, 5.63, 23.211], [-0.614, 2.256, 23.35], [-3.86, 0.584, 23.172], [-12.038, 0.258, 24.609], [-8.978, 2.025, 24.28], [-2.725, 5.431, 24.055], [-5.823, 3.741, 24.164], [-8.883, 5.39, 24.8], [-5.804, 0.326, 24.577], [-12.072, 3.795, 24.878], [-2.662, 2.064, 24.64]]}, "structure_relaxed_in_r2scan": {"lattice_angstrom": [[0.0, 6.778, 0.0], [-12.511, 0.0, 0.0], [-4.779, -1.881, 41.561]], "species": ["Ni", "Ni", "Ni", "Ni", "Ni", "Ni", "Ni", "Ni", "Ge", "Ge", "Ge", "Ni", "Ge", "Ge", "Ge", "Ge", "Ge", "Ni", "Ni", "Ni", "Ni", "Ni", "Ni", "Ni", "Cd", "S", "Cd", "S", "Cd", "S", "S", "Cd", "S", "S", "Cd", "Cd", "S", "Cd", "Cd", "S", "Cd", "S", "Cd", "S", "Cd", "S", "Cd", "S", "Cd", "S", "Cd", "S", "Cd", "S", "Cd", "S", "Cd", "S", "Cd", "S", "Cd", "S", "Cd", "S", "Cd", "S", "Cd", "S", "Cd", "S", "Cd", "S", "Cd", "S", "Cd", "S", "Cd", "S", "Cd", "S", "Cd", "S", "Cd", "S", "Cd", "S", "Cd", "S", "Cd", "S", "S", "S", "Cd", "Cd", "Cd", "S", "Cd", "Cd", "S", "S", "Cd", "S", "S", "Cd", "S", "S", "Cd", "Cd", "Ni", "Ni", "Ni", "Ni", "Ni", "Ge", "Ge", "Ge", "Ge", "Ge", "Ni", "Ge", "Ge", "Ge", "Ni", "Ni", "Ni", "Ni", "Ni", "Ni", "Ni", "Ni", "Ge", "Ge", "Ge", "Ge", "Ge", "Ge", "Ge", "Ge", "Ni", "Ni", "Ni", "Ni", "Ni", "Ni", "Ni", "Ni", "Ge", "Ge", "Ge", "Ge", "Ge", "Ge", "Ge", "Ge", "Ni", "Ni", "Ni", "Ni", "Ni", "Ni", "Ni", "Ni", "Ge", "Ge", "Ge", "Ge", "Ge", "Ge", "Ge", "Ge", "Ni", "Ni", "Ni", "Ni", "Ni", "Ni", "Ni", "Ni", "Ge", "Ge", "Ge", "Ge", "Ge", "Ge", "Ge", "Ge"], "cartesian_positions_angstrom": [[-11.601, 5.976, -15.875], [-2.198, 4.122, -15.876], [-8.921, 0.652, -15.767], [-5.134, 2.409, -15.66], [-11.397, 1.908, -15.837], [-8.4, 3.774, -15.622], [-1.814, 0.303, -15.743], [-5.038, 5.354, -15.644], [0.04, 3.912, -15.128], [-2.796, 2.153, -14.566], [-9.691, 5.58, -14.443], [-7.345, 6.0, -14.348], [-6.364, 3.895, -14.163], [-0.043, 0.573, -14.178], [-5.442, 0.556, -14.072], [-2.831, 5.636, -14.216], [-9.665, 2.167, -14.12], [-7.353, 1.816, -14.268], [-11.774, 5.255, -13.374], [-1.53, 3.829, -13.427], [-11.794, 2.611, -13.32], [-4.621, 2.621, -13.216], [-8.549, 3.99, -13.182], [-4.792, 5.313, -13.127], [-8.046, 0.318, -11.935], [-12.544, 3.993, -11.738], [-4.077, 0.516, -11.554], [-4.35, 3.949, -11.456], [-12.306, 0.423, -11.538], [-8.374, 4.544, -11.098], [-10.171, 0.84, -10.282], [-2.161, 3.38, -10.269], [-1.949, 0.816, -10.221], [-6.228, 0.847, -10.153], [-10.363, 3.338, -10.199], [-6.418, 3.357, -10.074], [-2.09, 4.213, -7.875], [-10.378, 0.004, -7.889], [-6.273, -0.003, -7.793], [-10.493, 4.231, -7.815], [-2.062, -0.007, -7.807], [-6.265, 4.236, -7.699], [-8.398, 3.396, -6.614], [-8.353, 0.848, -6.598], [-4.153, 3.371, -6.611], [-4.146, 0.824, -6.62], [-12.547, 3.364, -6.608], [-12.473, 0.816, -6.636], [-4.17, 0.003, -4.214], [-4.17, 4.226, -4.214], [-12.511, 0.003, -4.214], [-12.511, 4.226, -4.214], [-8.341, 0.003, -4.214], [-8.341, 4.226, -4.214], [-6.256, 3.392, -3.01], [-6.256, 0.837, -3.01], [-2.085, 3.392, -3.01], [-2.085, 0.837, -3.01], [-10.426, 3.392, -3.01], [-10.426, 0.837, -3.01], [-2.085, 0.003, -0.602], [-2.085, 4.226, -0.602], [-10.426, 0.003, -0.602], [-10.426, 4.226, -0.602], [-6.256, 0.003, -0.602], [-6.256, 4.226, -0.602], [-4.17, 3.392, 0.602], [-4.17, 0.837, 0.602], [-12.511, 3.392, 0.602], [-12.511, 0.837, 0.602], [-8.341, 3.392, 0.602], [-8.341, 0.837, 0.602], [-12.511, 0.003, 3.01], [-12.511, 4.226, 3.01], [-8.341, 0.003, 3.01], [-8.341, 4.226, 3.01], [-4.17, 0.003, 3.01], [-4.17, 4.226, 3.01], [-2.085, 3.392, 4.214], [-2.085, 0.837, 4.214], [-10.426, 3.392, 4.214], [-10.426, 0.837, 4.214], [-6.256, 3.392, 4.214], [-6.256, 0.837, 4.214], [-10.432, 0.009, 6.598], [-10.442, 4.25, 6.57], [-6.2, -0.05, 6.606], [-6.187, 4.176, 6.669], [-2.124, -0.025, 6.613], [-2.145, 4.2, 6.645], [-8.309, 0.851, 7.687], [-0.022, 0.868, 7.704], [-8.367, 3.385, 7.737], [-12.51, 3.403, 7.776], [-4.141, 3.299, 7.962], [-4.17, 0.752, 7.928], [-8.505, 0.059, 10.079], [-12.443, 0.065, 10.114], [-8.567, 4.283, 10.09], [-12.442, 4.328, 10.115], [-4.076, 6.659, 10.346], [-4.084, 4.071, 10.5], [-10.455, 1.267, 11.126], [-6.53, 3.734, 11.364], [-6.352, 0.413, 11.418], [-1.977, 0.81, 11.376], [-1.693, 3.383, 11.621], [-10.518, 3.945, 11.854], [-4.0, 3.71, 12.868], [-9.936, 0.284, 12.98], [-6.779, 5.892, 13.162], [-6.66, 1.683, 13.152], [-1.759, 0.499, 13.531], [-2.718, 5.265, 13.971], [-6.032, 3.773, 13.982], [-12.0, 0.4, 14.011], [-8.784, 1.982, 14.039], [-0.273, 3.674, 14.046], [-11.012, 5.09, 14.203], [-8.763, 5.366, 14.255], [-3.108, 2.132, 14.409], [-5.757, 0.364, 14.804], [-4.099, 4.036, 15.5], [-0.834, 5.71, 15.433], [-3.562, 0.097, 15.572], [-10.055, 0.537, 15.495], [-0.767, 1.788, 15.447], [-6.967, 2.325, 15.632], [-9.592, 3.47, 15.588], [-6.8, 5.161, 15.673], [-11.115, 5.334, 16.502], [-7.979, 0.327, 16.622], [-1.784, 3.756, 16.441], [-4.815, 2.071, 16.69], [-7.953, 3.738, 17.235], [-4.812, 5.466, 17.173], [-11.155, 2.049, 16.857], [-1.67, 0.328, 17.132], [-10.0, 0.065, 18.026], [-6.782, 1.784, 18.124], [-0.525, 5.132, 18.028], [-3.578, 3.508, 18.111], [-10.221, 3.914, 18.116], [-6.964, 5.674, 18.184], [-0.731, 2.337, 18.039], [-3.816, 0.598, 18.178], [-12.111, 0.356, 19.05], [-9.006, 1.988, 19.095], [-2.642, 5.43, 19.163], [-5.762, 3.726, 19.199], [-9.012, 5.415, 19.601], [-5.79, 0.34, 19.687], [-12.093, 3.718, 19.666], [-2.6, 2.046, 19.678], [-10.213, 0.604, 20.644], [-7.058, 2.27, 20.636], [-0.714, 5.681, 20.656], [-3.77, 3.952, 20.667], [-9.93, 3.45, 20.696], [-6.875, 5.202, 20.677], [-0.437, 1.758, 20.721], [-3.594, 0.121, 20.708], [-11.07, 5.414, 21.691], [-8.066, 0.343, 21.681], [-1.624, 3.716, 21.766], [-4.866, 2.043, 21.66], [-8.03, 3.727, 22.194], [-4.898, 5.44, 22.123], [-11.045, 2.007, 22.309], [-1.628, 0.373, 22.25], [-9.954, 0.031, 23.322], [-6.856, 1.804, 23.168], [-0.41, 5.22, 23.263], [-3.7, 3.496, 23.155], [-10.153, 4.003, 23.334], [-7.093, 5.657, 23.22], [-0.625, 2.28, 23.365], [-3.842, 0.589, 23.2], [-12.048, 0.275, 24.62], [-8.987, 2.016, 24.303], [-2.704, 5.423, 24.062], [-5.85, 3.741, 24.141], [-8.869, 5.388, 24.892], [-5.801, 0.31, 24.6], [-12.045, 3.798, 24.89], [-2.658, 2.058, 24.697]]}}, {"contact_face": "(102)", "contact_strains_percent": [3.4, -1.8], "area_angstrom2": 84.8, "formula": "Cd42Ge40Ni39S42", "electron_barrier_eV": 0.32, "hole_barrier_eV": 1.84, "interface_energy_J_per_m2": 1.31, "rough_electron_barriers_at_the_semiconductors_upper_and_lower_faces_from_the_field_in_its_middle_eV": [0.24, 0.4], "k_mesh": [4, 2, 1], "largest_force_eV_per_angstrom": 0.094, "relaxation_settled": true, "thickest_mixed_layer_angstrom": 0.0, "contact_atoms": 79, "contact_atoms_over_3.6_angstrom_from_the_semiconductors": 56, "structure_from_the_learned_potential": {"lattice_angstrom": [[0.0, 6.778, 0.0], [-12.511, 0.0, 0.0], [1.322, -3.21, 38.165]], "species": ["Ge", "Ge", "Ni", "Ni", "Ni", "Ni", "Ni", "Ni", "Ge", "Ni", "Ni", "Ni", "Ni", "Ge", "Ge", "Ge", "Ge", "Ge", "Ge", "Ge", "Ni", "Ni", "S", "Cd", "S", "Cd", "S", "Cd", "Cd", "S", "Cd", "Cd", "S", "S", "S", "S", "Cd", "S", "Cd", "Cd", "Cd", "S", "Cd", "S", "Cd", "S", "Cd", "S", "Cd", "S", "Cd", "S", "Cd", "S", "Cd", "S", "Cd", "S", "Cd", "S", "Cd", "S", "Cd", "S", "Cd", "S", "Cd", "S", "Cd", "S", "Cd", "S", "Cd", "S", "Cd", "S", "Cd", "S", "Cd", "S", "Cd", "S", "Cd", "S", "Cd", "S", "Cd", "S", "Cd", "Cd", "Cd", "S", "S", "S", "Cd", "S", "S", "Cd", "S", "Cd", "Cd", "S", "Cd", "S", "Cd", "S", "Ni", "Ge", "Ge", "Ni", "Ge", "Ge", "Ge", "Ge", "Ni", "Ge", "Ni", "Ni", "Ge", "Ni", "Ni", "Ni", "Ni", "Ni", "Ni", "Ge", "Ge", "Ge", "Ge", "Ge", "Ge", "Ni", "Ni", "Ge", "Ge", "Ni", "Ni", "Ni", "Ni", "Ge", "Ge", "Ni", "Ni", "Ge", "Ge", "Ge", "Ge", "Ni", "Ni", "Ge", "Ge", "Ni", "Ni", "Ni", "Ni", "Ge", "Ge", "Ni", "Ni", "Ge", "Ge", "Ge", "Ge"], "cartesian_positions_angstrom": [[-2.63, 5.672, -16.34], [-2.63, 2.287, -16.328], [-7.652, 5.735, -16.23], [-7.636, 2.238, -16.195], [-4.888, 5.49, -15.514], [-4.894, 2.475, -15.514], [-11.428, 3.978, -15.052], [-11.441, 0.604, -15.005], [-1.353, 3.985, -14.43], [-8.728, 0.619, -14.295], [-8.642, 3.928, -14.078], [-2.754, 5.986, -14.016], [-2.76, 2.006, -13.998], [-6.887, 5.792, -14.029], [-4.662, 0.608, -14.026], [-6.888, 2.161, -13.957], [-4.024, 3.988, -13.832], [-0.949, 0.61, -13.934], [-10.261, 5.684, -13.774], [-10.288, 2.272, -13.722], [-12.461, 5.42, -13.177], [-12.477, 2.569, -13.131], [-8.429, 4.231, -11.681], [-8.226, 0.12, -11.654], [-4.238, 4.294, -11.492], [-3.995, 0.178, -11.478], [-12.488, 4.042, -11.431], [-12.325, 0.459, -11.3], [-6.406, 3.365, -10.375], [-6.184, 0.838, -10.28], [-2.157, 3.42, -10.23], [-10.308, 3.437, -10.182], [-10.176, 0.873, -10.121], [-2.023, 0.873, -10.084], [-6.276, 4.224, -7.948], [-2.119, 4.229, -7.824], [-6.251, 6.786, -7.872], [-10.416, 4.238, -7.795], [-10.373, 6.785, -7.736], [-2.099, 6.778, -7.698], [-8.304, 3.412, -6.62], [-8.28, 0.855, -6.599], [-4.228, 3.413, -6.631], [-4.208, 0.853, -6.603], [-12.531, 3.406, -6.621], [-12.484, 0.85, -6.607], [-4.17, 0.003, -4.214], [-4.17, 4.226, -4.214], [-12.511, 0.003, -4.214], [-12.511, 4.226, -4.214], [-8.341, 0.003, -4.214], [-8.341, 4.226, -4.214], [-6.256, 3.392, -3.01], [-6.256, 0.837, -3.01], [-2.085, 3.392, -3.01], [-2.085, 0.837, -3.01], [-10.426, 3.392, -3.01], [-10.426, 0.837, -3.01], [-2.085, 0.003, -0.602], [-2.085, 4.226, -0.602], [-10.426, 0.003, -0.602], [-10.426, 4.226, -0.602], [-6.256, 0.003, -0.602], [-6.256, 4.226, -0.602], [-4.17, 3.392, 0.602], [-4.17, 0.837, 0.602], [-12.511, 3.392, 0.602], [-12.511, 0.837, 0.602], [-8.341, 3.392, 0.602], [-8.341, 0.837, 0.602], [-12.511, 0.003, 3.01], [-12.511, 4.226, 3.01], [-8.341, 0.003, 3.01], [-8.341, 4.226, 3.01], [-4.17, 0.003, 3.01], [-4.17, 4.226, 3.01], [-2.085, 3.392, 4.214], [-2.085, 0.837, 4.214], [-10.426, 3.392, 4.214], [-10.426, 0.837, 4.214], [-6.256, 3.392, 4.214], [-6.256, 0.837, 4.214], [-10.439, 0.002, 6.594], [-10.437, 4.231, 6.589], [-6.224, 0.005, 6.613], [-6.224, 4.219, 6.64], [-2.1, 0.025, 6.622], [-2.117, 4.237, 6.628], [-8.354, 3.368, 7.724], [-12.52, 3.372, 7.738], [-4.158, 3.386, 7.86], [-8.342, 0.816, 7.789], [-12.505, 0.825, 7.827], [-4.17, 0.83, 7.912], [-8.42, 6.711, 10.148], [-8.452, 4.184, 10.134], [-12.467, 4.216, 10.128], [0.014, 6.741, 10.22], [-4.156, 4.245, 10.359], [-4.088, 0.021, 10.337], [-6.368, 3.31, 11.177], [-6.34, 0.775, 11.366], [-10.492, 3.378, 11.492], [-10.397, 0.812, 11.498], [-1.974, 3.411, 11.432], [-1.992, 0.834, 11.458], [-4.368, 4.093, 13.014], [-6.924, 0.776, 13.666], [-6.581, 4.167, 13.731], [-1.707, 0.581, 13.694], [-9.848, 0.637, 13.867], [-0.251, 2.573, 13.823], [-10.153, 4.298, 13.969], [-12.403, 5.806, 14.005], [-1.74, 4.375, 13.871], [-3.46, 5.903, 14.212], [-8.319, 2.65, 14.299], [-8.264, 5.687, 14.361], [-3.259, 2.434, 14.243], [-5.646, 5.975, 14.963], [-5.576, 2.353, 14.944], [-12.051, 0.936, 15.373], [-12.158, 4.045, 15.612], [-9.38, 0.776, 16.231], [-9.4, 4.185, 16.23], [-1.863, 0.763, 16.077], [-1.941, 4.152, 16.206], [-7.607, 2.479, 16.471], [-7.607, 5.863, 16.55], [-5.273, 0.782, 16.656], [-5.264, 4.149, 16.562], [-3.499, 2.439, 16.751], [-3.523, 5.87, 16.752], [-10.926, 2.463, 16.88], [-10.999, 5.885, 16.799], [-0.737, 2.449, 17.458], [-0.739, 5.854, 17.456], [-7.275, 0.803, 18.155], [-7.285, 4.142, 18.136], [-9.568, 0.772, 18.7], [-9.564, 4.165, 18.712], [-4.546, 0.77, 18.842], [-4.541, 4.166, 18.805], [-2.773, 2.458, 18.951], [-2.776, 5.862, 18.949], [-0.443, 0.767, 19.098], [-0.405, 4.154, 19.104], [-11.161, 2.457, 19.319], [-11.164, 5.868, 19.303], [-6.114, 2.485, 19.473], [-6.124, 5.843, 19.468], [-8.394, 2.423, 20.057], [-8.394, 5.901, 20.051], [-2.482, 0.769, 20.61], [-2.456, 4.161, 20.577], [-4.794, 0.769, 21.277], [-4.655, 4.166, 21.383], [-12.218, 0.768, 21.304], [-12.226, 4.161, 21.326], [-10.441, 2.473, 21.526], [-10.444, 5.852, 21.516], [-8.042, 0.763, 21.795], [-8.111, 4.167, 21.651]]}, "structure_relaxed_in_r2scan": {"lattice_angstrom": [[0.0, 6.778, 0.0], [-12.511, 0.0, 0.0], [1.336, -3.208, 38.196]], "species": ["Ge", "Ge", "Ni", "Ni", "Ni", "Ni", "Ni", "Ni", "Ge", "Ni", "Ni", "Ni", "Ni", "Ge", "Ge", "Ge", "Ge", "Ge", "Ge", "Ge", "Ni", "Ni", "S", "Cd", "S", "Cd", "S", "Cd", "Cd", "S", "Cd", "Cd", "S", "S", "S", "S", "Cd", "S", "Cd", "Cd", "Cd", "S", "Cd", "S", "Cd", "S", "Cd", "S", "Cd", "S", "Cd", "S", "Cd", "S", "Cd", "S", "Cd", "S", "Cd", "S", "Cd", "S", "Cd", "S", "Cd", "S", "Cd", "S", "Cd", "S", "Cd", "S", "Cd", "S", "Cd", "S", "Cd", "S", "Cd", "S", "Cd", "S", "Cd", "S", "Cd", "S", "Cd", "S", "Cd", "Cd", "Cd", "S", "S", "S", "Cd", "S", "S", "Cd", "S", "Cd", "Cd", "S", "Cd", "S", "Cd", "S", "Ni", "Ge", "Ge", "Ni", "Ge", "Ge", "Ge", "Ge", "Ni", "Ge", "Ni", "Ni", "Ge", "Ni", "Ni", "Ni", "Ni", "Ni", "Ni", "Ge", "Ge", "Ge", "Ge", "Ge", "Ge", "Ni", "Ni", "Ge", "Ge", "Ni", "Ni", "Ni", "Ni", "Ge", "Ge", "Ni", "Ni", "Ge", "Ge", "Ge", "Ge", "Ni", "Ni", "Ge", "Ge", "Ni", "Ni", "Ni", "Ni", "Ge", "Ge", "Ni", "Ni", "Ge", "Ge", "Ge", "Ge"], "cartesian_positions_angstrom": [[-2.61, 5.692, -16.351], [-2.609, 2.261, -16.348], [-7.661, 5.712, -16.243], [-7.644, 2.252, -16.204], [-4.845, 5.517, -15.534], [-4.853, 2.454, -15.536], [-11.406, 3.976, -15.074], [-11.406, 0.601, -15.026], [-1.312, 3.991, -14.457], [-8.716, 0.593, -14.348], [-8.629, 3.936, -14.188], [-2.724, 5.992, -14.029], [-2.725, 2.009, -14.023], [-6.863, 5.788, -14.034], [-4.642, 0.614, -14.002], [-6.869, 2.15, -13.962], [-4.007, 3.992, -13.861], [-0.923, 0.611, -13.971], [-10.238, 5.669, -13.763], [-10.241, 2.275, -13.723], [-12.438, 5.407, -13.186], [-12.436, 2.577, -13.172], [-8.436, 4.243, -11.741], [-8.31, 0.169, -11.69], [-4.267, 4.263, -11.503], [-4.077, 0.15, -11.444], [-12.503, 4.014, -11.442], [-12.366, 0.504, -11.349], [-6.433, 3.352, -10.402], [-6.269, 0.819, -10.238], [-2.176, 3.424, -10.239], [-10.316, 3.461, -10.207], [-10.228, 0.893, -10.086], [-2.075, 0.87, -10.079], [-6.293, 4.196, -7.951], [-2.133, 4.234, -7.815], [-6.292, 6.753, -7.857], [-10.429, 4.241, -7.795], [-10.401, 6.783, -7.732], [-2.122, 6.777, -7.711], [-8.322, 3.405, -6.624], [-8.31, 0.858, -6.586], [-4.242, 3.398, -6.638], [-4.238, 0.843, -6.605], [-12.541, 3.401, -6.63], [-12.512, 0.851, -6.6], [-4.17, 0.003, -4.214], [-4.17, 4.226, -4.214], [-12.511, 0.003, -4.214], [-12.511, 4.226, -4.214], [-8.341, 0.003, -4.214], [-8.341, 4.226, -4.214], [-6.256, 3.392, -3.01], [-6.256, 0.837, -3.01], [-2.085, 3.392, -3.01], [-2.085, 0.837, -3.01], [-10.426, 3.392, -3.01], [-10.426, 0.837, -3.01], [-2.085, 0.003, -0.602], [-2.085, 4.226, -0.602], [-10.426, 0.003, -0.602], [-10.426, 4.226, -0.602], [-6.256, 0.003, -0.602], [-6.256, 4.226, -0.602], [-4.17, 3.392, 0.602], [-4.17, 0.837, 0.602], [-12.511, 3.392, 0.602], [-12.511, 0.837, 0.602], [-8.341, 3.392, 0.602], [-8.341, 0.837, 0.602], [-12.511, 0.003, 3.01], [-12.511, 4.226, 3.01], [-8.341, 0.003, 3.01], [-8.341, 4.226, 3.01], [-4.17, 0.003, 3.01], [-4.17, 4.226, 3.01], [-2.085, 3.392, 4.214], [-2.085, 0.837, 4.214], [-10.426, 3.392, 4.214], [-10.426, 0.837, 4.214], [-6.256, 3.392, 4.214], [-6.256, 0.837, 4.214], [-10.435, -0.001, 6.601], [-10.435, 4.238, 6.57], [-6.221, -0.005, 6.624], [-6.228, 4.215, 6.637], [-2.106, 0.016, 6.634], [-2.136, 4.233, 6.621], [-8.364, 3.358, 7.716], [-12.522, 3.373, 7.72], [-4.167, 3.37, 7.886], [-8.338, 0.816, 7.781], [-12.505, 0.836, 7.799], [-4.174, 0.823, 7.914], [-8.424, 6.721, 10.165], [-8.502, 4.19, 10.097], [-12.461, 4.246, 10.07], [-0.006, 6.766, 10.218], [-4.173, 4.253, 10.359], [-4.092, 0.019, 10.369], [-6.408, 3.356, 11.168], [-6.337, 0.81, 11.352], [-10.528, 3.384, 11.507], [-10.419, 0.812, 11.477], [-1.949, 3.477, 11.453], [-2.002, 0.877, 11.453], [-4.361, 4.083, 13.015], [-6.932, 0.782, 13.673], [-6.587, 4.156, 13.714], [-1.719, 0.575, 13.715], [-9.758, 0.643, 13.848], [-0.272, 2.59, 13.771], [-10.172, 4.318, 13.99], [-12.431, 5.787, 13.991], [-1.77, 4.367, 13.889], [-3.485, 5.904, 14.234], [-8.318, 2.656, 14.335], [-8.251, 5.657, 14.372], [-3.286, 2.415, 14.242], [-5.666, 5.955, 14.984], [-5.576, 2.381, 14.97], [-12.056, 0.946, 15.331], [-12.164, 4.04, 15.618], [-9.405, 0.77, 16.243], [-9.413, 4.19, 16.266], [-1.884, 0.757, 16.073], [-1.962, 4.151, 16.193], [-7.623, 2.49, 16.504], [-7.61, 5.857, 16.56], [-5.288, 0.782, 16.665], [-5.287, 4.156, 16.591], [-3.506, 2.43, 16.787], [-3.533, 5.877, 16.799], [-10.94, 2.456, 16.879], [-11.018, 5.896, 16.793], [-0.762, 2.445, 17.448], [-0.76, 5.853, 17.46], [-7.282, 0.8, 18.171], [-7.309, 4.154, 18.167], [-9.583, 0.778, 18.697], [-9.596, 4.167, 18.719], [-4.546, 0.775, 18.871], [-4.546, 4.159, 18.815], [-2.763, 2.457, 18.974], [-2.777, 5.851, 18.979], [-0.46, 0.771, 19.091], [-0.411, 4.153, 19.07], [-11.173, 2.453, 19.325], [-11.175, 5.877, 19.306], [-6.109, 2.485, 19.485], [-6.111, 5.845, 19.482], [-8.395, 2.452, 20.046], [-8.394, 5.878, 20.036], [-2.465, 0.764, 20.623], [-2.439, 4.154, 20.573], [-4.761, 0.772, 21.326], [-4.652, 4.169, 21.394], [-12.216, 0.774, 21.289], [-12.201, 4.156, 21.258], [-10.43, 2.473, 21.526], [-10.44, 5.855, 21.515], [-8.053, 0.768, 21.752], [-8.097, 4.172, 21.649]]}}], "notes_on_the_results": {"notes": ["the search could add or remove atoms at the chemical potentials given, as if from a reservoir, and the interface energy includes what that gained; had the two crystals been their only source, with pure elements left over, the same cells would give 1.22 J/m², or less if those elements reacted in turn", "the calculated gap is 0.2 to 0.4 eV narrower than the measured one"]}, "run_times": ["structure search with the learned potential PET-MAD, 6 runs (120 to 260 atoms): 747 to 1,511 s each on 16 vCPUs (AMD EPYC).", "r²SCAN relaxation in our DFT code, 4 runs (120 to 186 atoms): 263 to 446 s each on 16 vCPUs (AMD EPYC, Intel Xeon).", "r²SCAN single point in our DFT code (165 atoms): 630 s on 60 vCPUs (AMD EPYC).", "r²SCAN single point in our DFT code, 2 runs (120 to 163 atoms): 205 to 216 s each on 16 vCPUs (AMD EPYC).", "r²SCAN single point in our DFT code (186 atoms): 243 s on 60 vCPUs (AMD EPYC)."]}